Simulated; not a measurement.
{"series": "Ions by the loss of OMe from GeHₙ(OMe), in the gas", "what_changes": "the number of H ligands, n", "about": "These values are gathered from the members' own records, and the series may have further members that aren't given here. A pair of members is compared in the methods that have both. The methods disagree on it if two put it in opposite orders, each by more than any stated margin, and it's otherwise too close to tell if one is within that margin. Signs are counted likewise. A percentage is null where the mean size is within the margin. Agreement between methods doesn't show that they're right.", "quantities": [{"quantity": "the threshold at 0 K of dissociative attachment, with the electron on what is lost, in eV", "methods_and_checks": ["A threshold is the least energy that an electron has to bring for the parts at rest, with no barrier or resonance calculated, and a negative one means that the step gives out energy. Single points in PySCF, in a triple-zeta basis with diffuse functions (quadruple zeta for CCSD(T)), on ωB97X-D3(BJ) structures, with a shared spin–orbit shift and, unless the value is vertical, zero-point energy. A member may never have been made. Each ion has the lowest form that any start reached. Other isomers weren't searched for, and may lie lower. Thresholds of attachment aren't checked against measurements."], "members": [{"member": "e⁻ + Ge(OMe) → Ge + OCH3⁻", "note": "One determinant may give only part of the spin–orbit lowering of the free Ge, so thresholds that produce it may be too high.", "ωB97M-V": 2.16, "PBE0-D3(BJ)": 2.17, "r²SCAN-D4": 2.21, "B2GP-PLYP-D3(BJ)": 2.24, "CCSD(T)": 2.16}, {"member": "e⁻ + GeH(OMe) → GeH + OCH3⁻", "ωB97M-V": 2.26, "PBE0-D3(BJ)": 2.23, "r²SCAN-D4": 2.24, "B2GP-PLYP-D3(BJ)": 2.33, "CCSD(T)": 2.29}, {"member": "e⁻ + GeH2(OMe) → GeH2 + OCH3⁻", "ωB97M-V": 1.05, "PBE0-D3(BJ)": 1.2, "r²SCAN-D4": 1.28, "B2GP-PLYP-D3(BJ)": 1.2, "CCSD(T)": 1.12}, {"member": "e⁻ + GeH3(OMe) → GeH3 + OCH3⁻", "ωB97M-V": 2.17, "PBE0-D3(BJ)": 2.11, "r²SCAN-D4": 2.04, "B2GP-PLYP-D3(BJ)": 2.25, "CCSD(T)": 2.24}], "agreement": {"margin": 0.05, "all methods": {"on_each_member's_sign": {"agree": 4, "disagree": 0}, "on_each_pair's_order": {"agree": 3, "disagree": 1, "too_close_to_tell": 2}}, "PBE0-D3(BJ) against ωB97M-V": {"on_each_member's_sign": {"agree": 4, "disagree": 0}, "on_each_pair's_order": {"agree": 5, "disagree": 0, "too_close_to_tell": 1}, "mean_difference": 0.0175, "mean_absolute_difference_as_percent_of_the_mean_size": 3.3, "mean_absolute_difference_in_changes_between_members_as_percent_of_their_mean_size": 18.4}, "r²SCAN-D4 against ωB97M-V": {"on_each_member's_sign": {"agree": 4, "disagree": 0}, "on_each_pair's_order": {"agree": 4, "disagree": 0, "too_close_to_tell": 2}, "mean_difference": 0.0325, "mean_absolute_difference_as_percent_of_the_mean_size": 5.6, "mean_absolute_difference_in_changes_between_members_as_percent_of_their_mean_size": 31.6}, "B2GP-PLYP-D3(BJ) against ωB97M-V": {"on_each_member's_sign": {"agree": 4, "disagree": 0}, "on_each_pair's_order": {"agree": 5, "disagree": 0, "too_close_to_tell": 1}, "mean_difference": 0.095, "mean_absolute_difference_as_percent_of_the_mean_size": 5.0, "mean_absolute_difference_in_changes_between_members_as_percent_of_their_mean_size": 6.6}, "CCSD(T) against ωB97M-V": {"on_each_member's_sign": {"agree": 4, "disagree": 0}, "on_each_pair's_order": {"agree": 4, "disagree": 0, "too_close_to_tell": 2}, "mean_difference": 0.0425, "mean_absolute_difference_as_percent_of_the_mean_size": 2.2, "mean_absolute_difference_in_changes_between_members_as_percent_of_their_mean_size": 6.9}}}, {"quantity": "the threshold at 0 K of dissociative ionisation, in eV", "methods_and_checks": ["A threshold is the least energy that an electron has to bring for the parts at rest, with no barrier or resonance calculated, and a negative one means that the step gives out energy. Single points in PySCF, in a triple-zeta basis with diffuse functions (quadruple zeta for CCSD(T)), on ωB97X-D3(BJ) structures, with a shared spin–orbit shift and, unless the value is vertical, zero-point energy. A member may never have been made. Each ion has the lowest form that any start reached. Other isomers weren't searched for, and may lie lower. The check that follows covers only the members that are marked as within it. On 16 measured thresholds of dissociative ionisation (of halomethanes, three hydrides and three carbonyls), ωB97M-V is off by a mean of 0.25 eV (2.1%), which passes the limit of 3% that was set beforehand, as do its trends."], "members": [{"member": "e⁻ + Ge(OMe) → Ge⁺ + OCH3 + 2 e⁻", "ωB97M-V": 11.28, "PBE0-D3(BJ)": 11.37, "r²SCAN-D4": 11.55, "B2GP-PLYP-D3(BJ)": 11.46, "CCSD(T)": 11.5}, {"member": "e⁻ + GeH(OMe) → GeH⁺ + OCH3 + 2 e⁻", "ωB97M-V": 11.4, "PBE0-D3(BJ)": 11.45, "r²SCAN-D4": 11.62, "B2GP-PLYP-D3(BJ)": 11.56, "CCSD(T)": 11.6}, {"member": "e⁻ + GeH2(OMe) → GeH2⁺ (as loosely held pieces) + OCH3 + 2 e⁻", "note": "GeH2⁺ has 2 stretched or broken Ge–H bonds (2.19 Å) and 1 new H–H contact at a bonding distance (0.77 Å). Without the long bonds, its pieces are Ge (Hirshfeld charge +0.82) and H2 (Hirshfeld charge +0.18). So this value isn't comparable with an intact ion's.", "ωB97M-V": 11.25, "PBE0-D3(BJ)": 11.37, "r²SCAN-D4": 11.57, "B2GP-PLYP-D3(BJ)": 11.45, "CCSD(T)": 11.55}, {"member": "e⁻ + GeH3(OMe) → GeH3⁺ + OCH3 + 2 e⁻", "ωB97M-V": 11.53, "PBE0-D3(BJ)": 11.5, "r²SCAN-D4": 11.58, "B2GP-PLYP-D3(BJ)": 11.65, "CCSD(T)": 11.75}], "agreement": {"margin": 0.05, "all methods": {"on_each_member's_sign": {"agree": 4, "disagree": 0}, "on_each_pair's_order": {"agree": 1, "disagree": 0, "too_close_to_tell": 5}}, "PBE0-D3(BJ) against ωB97M-V": {"on_each_member's_sign": {"agree": 4, "disagree": 0}, "on_each_pair's_order": {"agree": 4, "disagree": 0, "too_close_to_tell": 2}, "mean_difference": 0.0575, "mean_absolute_difference_as_percent_of_the_mean_size": 0.6, "mean_absolute_difference_in_changes_between_members_as_percent_of_their_mean_size": 51.0}, "r²SCAN-D4 against ωB97M-V": {"on_each_member's_sign": {"agree": 4, "disagree": 0}, "on_each_pair's_order": {"agree": 1, "disagree": 0, "too_close_to_tell": 5}, "mean_difference": 0.215, "mean_absolute_difference_as_percent_of_the_mean_size": 1.9, "mean_absolute_difference_in_changes_between_members_as_percent_of_their_mean_size": 89.6}, "B2GP-PLYP-D3(BJ) against ωB97M-V": {"on_each_member's_sign": {"agree": 4, "disagree": 0}, "on_each_pair's_order": {"agree": 5, "disagree": 0, "too_close_to_tell": 1}, "mean_difference": 0.165, "mean_absolute_difference_as_percent_of_the_mean_size": 1.5, "mean_absolute_difference_in_changes_between_members_as_percent_of_their_mean_size": 27.1}, "CCSD(T) against ωB97M-V": {"on_each_member's_sign": {"agree": 4, "disagree": 0}, "on_each_pair's_order": {"agree": 4, "disagree": 0, "too_close_to_tell": 2}, "mean_difference": 0.235, "mean_absolute_difference_as_percent_of_the_mean_size": 2.1, "mean_absolute_difference_in_changes_between_members_as_percent_of_their_mean_size": 31.3}}}, {"quantity": "the threshold at 0 K of dissociative attachment, with the electron on what remains, in eV", "methods_and_checks": ["A threshold is the least energy that an electron has to bring for the parts at rest, with no barrier or resonance calculated, and a negative one means that the step gives out energy. Single points in PySCF, in a triple-zeta basis with diffuse functions (quadruple zeta for CCSD(T)), on ωB97X-D3(BJ) structures, with a shared spin–orbit shift and, unless the value is vertical, zero-point energy. A member may never have been made. Each ion has the lowest form that any start reached. Other isomers weren't searched for, and may lie lower. Thresholds of attachment aren't checked against measurements."], "members": [{"member": "e⁻ + Ge(OMe) → Ge⁻ + OCH3", "ωB97M-V": 2.46, "PBE0-D3(BJ)": 2.23, "r²SCAN-D4": 2.16, "B2GP-PLYP-D3(BJ)": 2.58, "CCSD(T)": 2.43}, {"member": "e⁻ + GeH(OMe) → GeH⁻ + OCH3", "ωB97M-V": 2.66, "PBE0-D3(BJ)": 2.39, "r²SCAN-D4": 2.27, "B2GP-PLYP-D3(BJ)": 2.75, "CCSD(T)": 2.68}, {"member": "e⁻ + GeH2(OMe) → GeH2⁻ + OCH3", "ωB97M-V": 1.5, "PBE0-D3(BJ)": 1.41, "r²SCAN-D4": 1.37, "B2GP-PLYP-D3(BJ)": 1.68, "CCSD(T)": 1.6}, {"member": "e⁻ + GeH3(OMe) → GeH3⁻ + OCH3", "ωB97M-V": 2.0, "PBE0-D3(BJ)": 1.91, "r²SCAN-D4": 1.85, "B2GP-PLYP-D3(BJ)": 2.23, "CCSD(T)": 2.17}], "agreement": {"margin": 0.05, "all methods": {"on_each_member's_sign": {"agree": 4, "disagree": 0}, "on_each_pair's_order": {"agree": 6, "disagree": 0}}, "PBE0-D3(BJ) against ωB97M-V": {"on_each_member's_sign": {"agree": 4, "disagree": 0}, "on_each_pair's_order": {"agree": 6, "disagree": 0}, "mean_difference": -0.17, "mean_absolute_difference_as_percent_of_the_mean_size": 7.9, "mean_absolute_difference_in_changes_between_members_as_percent_of_their_mean_size": 17.3}, "r²SCAN-D4 against ωB97M-V": {"on_each_member's_sign": {"agree": 4, "disagree": 0}, "on_each_pair's_order": {"agree": 6, "disagree": 0}, "mean_difference": -0.242, "mean_absolute_difference_as_percent_of_the_mean_size": 11.3, "mean_absolute_difference_in_changes_between_members_as_percent_of_their_mean_size": 23.6}, "B2GP-PLYP-D3(BJ) against ωB97M-V": {"on_each_member's_sign": {"agree": 4, "disagree": 0}, "on_each_pair's_order": {"agree": 6, "disagree": 0}, "mean_difference": 0.155, "mean_absolute_difference_as_percent_of_the_mean_size": 7.2, "mean_absolute_difference_in_changes_between_members_as_percent_of_their_mean_size": 12.2}, "CCSD(T) against ωB97M-V": {"on_each_member's_sign": {"agree": 4, "disagree": 0}, "on_each_pair's_order": {"agree": 6, "disagree": 0}, "mean_difference": 0.065, "mean_absolute_difference_as_percent_of_the_mean_size": 3.7, "mean_absolute_difference_in_changes_between_members_as_percent_of_their_mean_size": 17.3}}}]}